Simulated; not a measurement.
{"subject": "Diffusion of O as an interstitial along the (112)[1-10] symmetric tilt boundary of MoSi2 (C11b)", "series": ["Interstitials diffusing along the (112)[1-10] symmetric tilt boundary of MoSi2 (C11b), in which the moving element changes", "Diffusion of O as an interstitial along grain boundaries of MoSi2 (C11b), in which the boundary changes"], "method": "Plane-wave PAW r²SCAN, at a cutoff of 540 eV, with no spin–orbit coupling, zero-point energy, tunnelling or entropy. The periodic cell has 168 sites and one defect, 9.1 Å from its images. Its size is fixed, as are the atoms at its second boundary, 14.1 Å away. The perfect crystal's cell has 81 sites, and meshes that are about as dense. The perfect crystal's lowest form was also relaxed in r²SCAN in a cell of 432 sites. That changes its lowest energy by -0.08 eV in r²SCAN, -0.08 eV in PBEsol and -0.08 eV in RPBE, and the segregation energies count from there. The perfect crystal's barriers are still the smaller cell's. A learned potential proposed the defect's forms and the hops between them, some of several atoms at once, within about 4.5 Å of the boundary. An optimiser of ours then relaxed on r²SCAN's forces the forms that might be lowest, and the forms and saddles of the lowest routes, aiming at 0.03 eV/Å, on 5 k-points and with a Gaussian smearing of 0.25 eV. Those runs had no spin. Hops in which atoms pass from site to site in a ring round the cell, or that take an antisite about half its width from the rest of the defect, were left out. Each relaxed hop was traced from end to end, in steps that move no atom by more than about 1 Å, so a short one may have no points but its ends and its top. No frequencies were calculated. Each energy is a single point on 24 k-points, with a search for lower electronic states, extrapolated from a smearing of 0.15 eV. There the program solves a few k-points and interpolates to the rest, and the search's trials take a coarser mesh. The other methods are such single points on r²SCAN's deciding structures, on 24 k-points, scaled to their own volume of MoSi2: PBEsol (510 eV, lengths × 0.9978) and RPBE (510 eV, lengths × 1.0101). Lengths, charges and moments are r²SCAN's. A route is a chain of hops that carries O on without end, at least partly along the named direction, and its migration barrier is its highest point over that defect's lowest form. Each migration barrier counts from the lowest state in its own cell, so where the boundary binds the mover it can have a higher one than the crystal and still carry more.", "known_errors": "In random cases without a gap, a second search, twice as hard and on another potential, changed the easiest direction's value by 0.03 eV on average (2% of the mean value), and by over 0.1 eV in 4 of 32, and the other direction's by 0.02 eV on average (1% of the mean value), and by over 0.1 eV in 3 of 32. In tests, mostly of metals' grain boundaries, a new search in a cell of about twice the area changed the easiest direction's value by 0.15 eV on average (8% of the mean value), and by over 0.1 eV in 7 of 12, and the other direction's by 0.13 eV on average (6% of the mean value), and by over 0.1 eV in 3 of 11. One ordered boundary or interface at 0 K isn't a real one, which is more disordered and has many routes. In MoSi2 and WSi2 a defect's energy can converge slowly with the cell's size. So a weak binding's sign may differ at a lower coverage. ", "lab_check": "Too few measurements could be compared to pass or fail our migration barriers in conducting compounds. The mean error of r²SCAN was 1.56 eV for 3 loosely measured activation energies of guests in films of TiN (205% of their size, with all of ours too high). Such measurements disagree widely, and a film may have open gaps between its grains.", "clean_boundary": {"method": "r²SCAN", "crystal": "C11b", "disorientation_deg": 60.05, "energy_J_m2": 1.623, "excess_volume_A": 0.39, "work_of_separation_J_m2": 3.45, "roomiest_hole_radius_A": 2.3, "roomiest_hole_radius_in_the_bulk_A": 1.73, "repeat_in_coincidence_cells": 1, "found_by": "A search of 1,605 trials on interatomic potentials, ranked by the learned PET-MAD, varied the grains' slide, the boundary's number of atoms and its repeat, at the crystal's composition. r²SCAN relaxed the lowest candidates, and this is the lowest of those that ended soundly, or the simplest that ties with it."}, "doubts": ["Some of these results are doubtful; see the notes after them."], "in_the_perfect_crystal": [{"defect": "O as an interstitial", "searched": {"PET-MAD": {"starts": 34, "forms": 5, "paths": 188}, "r²SCAN": {"forms": 4, "paths": 18, "further_tops_looked_at": 24}}, "forms": [{"form": "A", "O": {"neighbours_A": {"Si": [1.79, 1.79], "Mo": [2.04, 2.04]}, "next_atom_beyond_those_A": 2.54, "Voronoi_volume_A3": 8.7, "Bader_charge_e": -1.67}, "over_the_lowest_form_eV": {"r²SCAN": 0.0}}, {"form": "B", "O": {"neighbours_A": {"Si": [1.6, 1.74], "Mo": [1.98]}, "next_atom_beyond_those_A": 2.5, "Voronoi_volume_A3": 9.4, "Bader_charge_e": -1.72}, "over_the_lowest_form_eV": {"r²SCAN": 0.14}}], "main_hops": [{"hop": 1, "between_forms": ["B", "B"], "atoms_that_move_A": [["O", 0.9]], "O_at_the_top": {"neighbours_A": {"Si": [1.62, 1.92, 1.95], "Mo": [1.99]}, "next_atom_beyond_those_A": 2.79, "Voronoi_volume_A3": 9.2, "Bader_charge_e": -1.74}, "top_over_its_two_ends_eV": {"r²SCAN": [0.05, 0.05]}, "top_over_the_lowest_form_eV": {"r²SCAN": 0.18}}, {"hop": 2, "between_forms": ["B", "A"], "atoms_that_move_A": [["O", 1.44]], "O_at_the_top": {"neighbours_A": {"Si": [1.83, 1.83, 1.88], "Mo": [2.02]}, "next_atom_beyond_those_A": 2.55, "Voronoi_volume_A3": 9.0, "Bader_charge_e": -1.74}, "top_over_its_two_ends_eV": {"r²SCAN": [0.72, 0.86]}, "top_over_the_lowest_form_eV": {"r²SCAN": 0.86}}], "lowest_route_in_any_direction": {"hops_in_a_repeat": 3, "repeat_A": 3.2, "highest_hop": 2, "migration_barrier_eV": {"r²SCAN": 0.86, "PBEsol": 0.87, "RPBE": 0.82}}}], "at_the_boundary": [{"defect": "O as an interstitial", "searched": {"PET-MAD": {"starts": 65, "forms": 18, "paths": 563}, "r²SCAN": {"forms": 11, "paths": 12, "further_tops_looked_at": 55}}, "forms": [{"form": "A", "O": {"height_A": 0.99, "neighbours_A": {"Si": [1.71, 1.79], "Mo": [2.07]}, "next_atom_beyond_those_A": 2.74, "Voronoi_volume_A3": 12.3, "Bader_charge_e": -1.65}, "atoms_between_sites": ["O", "Si"], "host_atoms_well_off_their_sites": 1, "over_the_lowest_form_eV": {"r²SCAN": 0.0}}, {"form": "B", "O": {"height_A": 0.0, "neighbours_A": {"Si": [1.67, 1.67]}, "next_atom_beyond_those_A": 2.11, "Voronoi_volume_A3": 11.5, "Bader_charge_e": -1.73}, "over_the_lowest_form_eV": {"r²SCAN": 0.13}}, {"form": "C", "O": {"height_A": 0.75, "neighbours_A": {"Si": [1.67], "Mo": [2.07, 2.08]}, "next_atom_beyond_those_A": 2.58, "Voronoi_volume_A3": 11.7, "Bader_charge_e": -1.5}, "over_the_lowest_form_eV": {"r²SCAN": 0.19}}, {"form": "D", "O": {"height_A": 1.43, "neighbours_A": {"Si": [1.79, 1.79], "Mo": [2.08, 2.09]}, "next_atom_beyond_those_A": 2.58, "Voronoi_volume_A3": 10.1, "Bader_charge_e": -1.64}, "over_the_lowest_form_eV": {"r²SCAN": 0.53}}, {"form": "E", "O": {"height_A": 1.02, "neighbours_A": {"Si": [1.65, 1.76], "Mo": [2.02]}, "next_atom_beyond_those_A": 2.61, "Voronoi_volume_A3": 11.8, "Bader_charge_e": -1.66}, "over_the_lowest_form_eV": {"r²SCAN": 0.6}}, {"form": "F", "O": {"height_A": 0.69, "neighbours_A": {"Si": [1.76, 1.76]}, "next_atom_beyond_those_A": 2.21, "Voronoi_volume_A3": 11.9, "Bader_charge_e": -1.67}, "atoms_between_sites": ["O", "Si"], "host_atoms_well_off_their_sites": 1, "over_the_lowest_form_eV": {"r²SCAN": 0.9}}], "main_hops": [{"hop": 1, "between_forms": ["E", "C"], "atoms_that_move_A": [["O", 1.16]], "O_at_the_top": {"height_A": 1.02, "neighbours_A": {"Si": [1.65, 1.76], "Mo": [2.02]}, "next_atom_beyond_those_A": 2.61, "Voronoi_volume_A3": 11.8, "Bader_charge_e": -1.66}, "top": "Its higher end, as no barrier was found between the two.", "top_over_its_two_ends_eV": {"r²SCAN": [0.0, 0.41]}, "top_over_the_lowest_form_eV": {"r²SCAN": 0.6}}, {"hop": 2, "between_forms": ["C", "B"], "atoms_that_move_A": [["O", 2.11]], "O_at_the_top": {"height_A": 0.6, "neighbours_A": {"Si": [1.69, 1.87, 1.94]}, "next_atom_beyond_those_A": 2.42, "Voronoi_volume_A3": 11.3, "Bader_charge_e": -1.72}, "top_over_its_two_ends_eV": {"r²SCAN": [0.49, 0.55]}, "top_over_the_lowest_form_eV": {"r²SCAN": 0.68}}, {"hop": 3, "between_forms": ["C", "C"], "atoms_that_move_A": [["O", 2.1]], "O_at_the_top": {"height_A": 0.0, "neighbours_A": {"Si": [1.67, 1.67], "Mo": [2.06]}, "next_atom_beyond_those_A": 2.67, "Voronoi_volume_A3": 12.0, "Bader_charge_e": -1.71}, "top_over_its_two_ends_eV": {"r²SCAN": [0.61, 0.61]}, "top_over_the_lowest_form_eV": {"r²SCAN": 0.8}}, {"hop": 4, "between_forms": ["F", "E"], "atoms_that_move_A": [["O", 0.95], ["Si", 0.86]], "O_at_the_top": {"height_A": 0.69, "neighbours_A": {"Si": [1.76, 1.76]}, "next_atom_beyond_those_A": 2.21, "Voronoi_volume_A3": 11.9, "Bader_charge_e": -1.67}, "top": "Its higher end, as no barrier was found between the two.", "top_over_its_two_ends_eV": {"r²SCAN": [0.0, 0.29]}, "top_over_the_lowest_form_eV": {"r²SCAN": 0.9}}, {"hop": 5, "between_forms": ["F", "E"], "atoms_that_move_A": [["Si", 0.77]], "Si_at_the_top": {"height_A": 0.57, "neighbours_A": {"O": [1.76]}, "next_atom_beyond_those_A": 2.25, "Voronoi_volume_A3": 13.2, "Bader_charge_e": 0.76}, "top": "Its higher end, as no barrier was found between the two.", "top_over_its_two_ends_eV": {"r²SCAN": [0.0, 0.29]}, "top_over_the_lowest_form_eV": {"r²SCAN": 0.9}}, {"hop": 6, "between_forms": ["D", "C"], "atoms_that_move_A": [["O", 1.65]], "O_at_the_top": {"height_A": 1.42, "neighbours_A": {"Si": [1.74, 2.03, 2.36], "Mo": [2.05, 2.08]}, "next_atom_beyond_those_A": 2.85, "Voronoi_volume_A3": 10.7, "Bader_charge_e": -1.59}, "top_over_its_two_ends_eV": {"r²SCAN": [0.58, 0.93]}, "top_over_the_lowest_form_eV": {"r²SCAN": 1.11}}, {"hop": 7, "between_forms": ["B", "D"], "atoms_that_move_A": [["O", 1.91]], "O_at_the_top": {"height_A": 0.7, "neighbours_A": {"Si": [1.67]}, "next_atom_beyond_those_A": 2.04, "Voronoi_volume_A3": 12.0, "Bader_charge_e": -1.47}, "top_over_its_two_ends_eV": {"r²SCAN": [1.22, 0.81]}, "top_over_the_lowest_form_eV": {"r²SCAN": 1.34}}], "lowest_route_along_[1-10]": {"hops_in_a_repeat": 5, "repeat_A": {"[1-10]": 4.53, "[11-1]": 0.0}, "highest_hop": 5, "migration_barrier_eV": {"r²SCAN": 0.9, "PBEsol": 0.88, "RPBE": 0.82}}, "lowest_route_along_[11-1]": {"hops_in_a_repeat": 3, "repeat_A": {"[1-10]": 0.0, "[11-1]": 4.52}, "highest_hop": 7, "migration_barrier_eV": {"r²SCAN": 1.34, "PBEsol": 1.31, "RPBE": 1.21}}}], "result": {"in the perfect crystal": {"migration_barrier_eV": {"r²SCAN": 0.86, "PBEsol": 0.87, "RPBE": 0.82}}, "along [1-10]": {"migration_barrier_eV": {"r²SCAN": 0.9, "PBEsol": 0.88, "RPBE": 0.82}}, "along [11-1]": {"migration_barrier_eV": {"r²SCAN": 1.34, "PBEsol": 1.31, "RPBE": 1.21}}, "segregation_energy_eV_negative_if_bound": {"r²SCAN": -1.94, "PBEsol": -1.81, "RPBE": -1.76}, "easiest_top_over_the_lowest_state_in_the_perfect_crystal_eV": {"r²SCAN": -1.04, "PBEsol": -0.93, "RPBE": -0.94}, "easiest_direction_less_the_perfect_crystal_eV": {"r²SCAN": 0.04, "PBEsol": 0.01, "RPBE": 0.0}, "agreement": "In r²SCAN, PBEsol and RPBE the difference is within 0.05 eV of zero.", "with_the_segregation_energy_counted": {"about": "That difference plus the segregation energy is the change in the activation energy of the flux that this defect carries, while it's dilute and in equilibrium with the perfect crystal. A strongly bound one soon fills its sites, and then gains less. Another defect may carry more.", "easiest_direction_less_the_perfect_crystal_eV": {"r²SCAN": -1.9, "PBEsol": -1.8, "RPBE": -1.76}, "agreement": "The methods agree on the sign. In r²SCAN, PBEsol and RPBE that flux has a lower activation energy along the boundary. They span 0.14 eV, or 7% of the largest."}, "log10_rates": {"about": "The common logarithm of (kT/h) exp(−E/kT), per second, with that migration barrier as E. The prefactor is assumed, and entropies and correlation are left out, so it may be off by a few powers of ten. It's for a defect that is already there.", "at_100_C": {"easiest direction": {"r²SCAN": 0.7, "PBEsol": 1.0, "RPBE": 1.8, "spread": 1.1}, "perfect crystal": {"r²SCAN": 1.3, "PBEsol": 1.1, "RPBE": 1.8, "spread": 0.7}}, "at_400_C": {"easiest direction": {"r²SCAN": 6.4, "PBEsol": 6.6, "RPBE": 7.0, "spread": 0.6}, "perfect crystal": {"r²SCAN": 6.7, "PBEsol": 6.6, "RPBE": 7.0, "spread": 0.4}}}}, "structures": {"of": "O as an interstitial, at the boundary, relaxed in r²SCAN", "cell_A": [[9.056, 0.0, 0.0], [4.528, 9.0347, 0.0], [0.0, 0.0, 28.2001]], "boundary_at_z_A": 14.1, "symbols": "Mo Si Si Si Si Mo Si Si Si Si Mo Si Si Si Si Mo Si Si Si Si Mo Si Si Mo Si Si Mo Si Si Mo Si Si Mo Si Si Mo Si Si Mo Si Si Mo Si Si Mo Si Si Mo Si Si Mo Si Si Mo Si Si Mo Mo Si Si Mo Si Si Mo Si Si Mo Si Si Mo Si Si Mo Si Si Mo Si Si Mo Si Si Mo Si Si Mo Si Si Mo Si Si Mo Si Si Mo Mo Si Si Mo Si Si Mo Si Si Mo Si Si Mo Si Si Mo Si Si Mo Si Si Mo Si Si Mo Si Si Mo Si Si Mo Si Si Mo Si Si Mo Mo Si Si Mo Si Si Mo Si Si Mo Si Si Mo Si Si Mo Si Si Mo Si Si Mo Si Si Mo Si Si Mo Si Si Mo Si Si Mo Si Si Mo O", "lowest_form_A": [[1.13, 0.52, 0.0], [3.4, 4.01, 1.13], [1.13, 2.73, 1.34], [1.13, 2.73, 26.86], [3.4, 4.01, 27.07], [5.66, 0.52, 0.0], [7.92, 4.01, 1.13], [5.66, 2.73, 1.34], [5.66, 2.73, 26.86], [7.92, 4.01, 27.07], [5.66, 5.03, 0.0], [7.92, 8.53, 1.13], [5.66, 7.25, 1.34], [5.66, 7.25, 26.86], [7.92, 8.53, 27.07], [10.19, 5.03, 0.0], [12.45, 8.53, 1.13], [10.19, 7.25, 1.34], [10.19, 7.25, 26.86], [12.45, 8.53, 27.07], [3.4, 1.69, 2.2], [1.14, 0.56, 2.74], [3.41, 3.96, 3.55], [1.14, 2.82, 4.09], [3.41, 1.71, 4.74], [1.15, 0.56, 5.4], [3.42, 3.96, 6.08], [1.15, 2.84, 6.7], [3.42, 1.69, 7.39], [1.15, 0.57, 8.01], [3.42, 3.98, 8.68], [1.17, 2.83, 9.36], [3.42, 1.69, 10.0], [1.16, 0.54, 10.55], [3.42, 3.97, 11.32], [1.23, 2.91, 11.89], [3.46, 1.79, 12.73], [1.06, -1.52, 14.07], [3.38, 4.01, 14.12], [1.07, 0.79, 14.67], [3.34, 1.76, 15.43], [1.1, 2.81, 16.29], [3.36, 3.94, 16.86], [1.1, 0.56, 17.57], [3.36, 1.69, 18.19], [1.1, 2.79, 18.84], [3.37, 3.96, 19.52], [1.1, 0.56, 20.18], [3.37, 1.68, 20.81], [1.11, 2.83, 21.5], [3.38, 3.95, 22.12], [1.11, 0.55, 22.79], [3.38, 1.7, 23.46], [1.12, 2.82, 24.11], [3.38, 3.95, 24.65], [1.12, 0.56, 25.46], [3.39, 1.69, 26.0], [7.93, 1.69, 2.2], [5.67, 0.56, 2.74], [7.94, 3.96, 3.55], [5.67, 2.82, 4.09], [7.94, 1.71, 4.74], [5.68, 0.56, 5.41], [7.94, 3.96, 6.09], [5.68, 2.83, 6.69], [7.95, 1.69, 7.39], [5.69, 0.57, 8.01], [7.95, 3.98, 8.69], [5.69, 2.82, 9.35], [7.97, 1.71, 10.04], [5.68, 0.56, 10.55], [7.96, 3.94, 11.38], [5.67, 2.82, 11.88], [7.98, 1.71, 12.82], [5.68, 0.52, 12.96], [7.88, 4.02, 14.12], [5.6, 0.5, 15.26], [7.88, 1.76, 15.47], [5.62, 2.81, 16.33], [7.89, 3.94, 16.86], [5.62, 0.55, 17.67], [7.9, 1.69, 18.19], [5.63, 2.81, 18.85], [7.9, 3.96, 19.52], [5.63, 0.56, 20.2], [7.9, 1.68, 20.81], [5.64, 2.82, 21.51], [7.9, 3.95, 22.12], [5.64, 0.55, 22.8], [7.91, 1.7, 23.46], [5.65, 2.82, 24.11], [7.91, 3.95, 24.65], [5.65, 0.56, 25.46], [7.92, 1.69, 26.0], [7.93, 6.21, 2.2], [5.67, 5.08, 2.74], [7.94, 8.48, 3.55], [5.67, 7.34, 4.08], [7.94, 6.22, 4.74], [5.68, 5.07, 5.4], [7.94, 8.48, 6.08], [5.68, 7.36, 6.68], [7.95, 6.21, 7.39], [5.68, 5.08, 8.0], [7.95, 8.49, 8.69], [5.69, 7.32, 9.25], [7.95, 6.22, 10.0], [5.69, 5.09, 10.55], [7.91, 8.52, 11.38], [5.69, 7.26, 11.81], [7.98, 6.28, 12.71], [5.66, 5.0, 12.96], [7.93, 8.5, 14.12], [5.64, 4.98, 15.23], [7.94, 6.28, 15.49], [5.63, 7.29, 16.35], [7.88, 8.48, 16.86], [5.63, 5.08, 17.65], [7.89, 6.21, 18.21], [5.63, 7.32, 18.93], [7.9, 8.48, 19.52], [5.63, 5.07, 20.2], [7.9, 6.2, 20.82], [5.64, 7.35, 21.52], [7.9, 8.47, 22.12], [5.64, 5.06, 22.8], [7.91, 6.21, 23.46], [5.65, 7.33, 24.12], [7.91, 8.47, 24.65], [5.65, 5.07, 25.46], [7.92, 6.21, 26.0], [12.46, 6.21, 2.2], [10.2, 5.08, 2.74], [12.46, 8.48, 3.55], [10.2, 7.34, 4.09], [12.47, 6.22, 4.74], [10.2, 5.08, 5.41], [12.47, 8.48, 6.08], [10.21, 7.36, 6.7], [12.47, 6.21, 7.39], [10.21, 5.09, 7.99], [12.48, 8.5, 8.69], [10.21, 7.34, 9.35], [12.48, 6.24, 9.99], [10.22, 5.09, 10.53], [12.49, 8.5, 11.36], [10.2, 7.35, 11.9], [12.41, 6.28, 12.72], [10.2, 5.04, 12.96], [12.28, 8.44, 14.21], [10.14, 4.99, 15.22], [12.35, 6.24, 15.51], [10.14, 7.32, 16.32], [12.41, 8.47, 16.87], [10.15, 5.07, 17.66], [12.42, 6.21, 18.21], [10.15, 7.32, 18.86], [12.42, 8.48, 19.52], [10.16, 5.07, 20.19], [12.42, 6.2, 20.82], [10.17, 7.34, 21.51], [12.43, 8.47, 22.12], [10.17, 5.06, 22.79], [12.44, 6.21, 23.46], [10.17, 7.33, 24.11], [12.44, 8.47, 24.65], [10.18, 5.07, 25.46], [12.44, 6.21, 26.0], [0.66, 1.35, 13.12]], "top_of_the_easiest_route_A": [[1.13, 0.52, 0.0], [3.4, 4.01, 1.13], [1.13, 2.73, 1.34], [1.13, 2.73, 26.86], [3.4, 4.01, 27.07], [5.66, 0.52, 0.0], [7.92, 4.01, 1.13], [5.66, 2.73, 1.34], [5.66, 2.73, 26.86], [7.92, 4.01, 27.07], [5.66, 5.03, 0.0], [7.92, 8.53, 1.13], [5.66, 7.25, 1.34], [5.66, 7.25, 26.86], [7.92, 8.53, 27.07], [10.19, 5.03, 0.0], [12.45, 8.53, 1.13], [10.19, 7.25, 1.34], [10.19, 7.25, 26.86], [12.45, 8.53, 27.07], [3.38, 1.69, 2.2], [1.12, 0.55, 2.74], [3.38, 3.94, 3.55], [1.11, 2.8, 4.09], [3.37, 1.68, 4.74], [1.11, 0.53, 5.4], [3.37, 3.92, 6.08], [1.1, 2.8, 6.71], [3.36, 1.65, 7.4], [1.1, 0.53, 8.0], [3.35, 3.92, 8.69], [1.1, 2.76, 9.4], [3.35, 1.64, 10.04], [1.08, 0.46, 10.55], [3.34, 3.9, 11.37], [1.09, 2.76, 11.97], [3.5, 1.72, 12.82], [1.48, -0.65, 13.53], [3.41, 4.0, 14.12], [0.93, 0.85, 15.11], [3.44, 1.78, 15.47], [1.17, 2.9, 16.34], [3.44, 4.0, 16.86], [1.2, 0.61, 17.62], [3.44, 1.74, 18.21], [1.17, 2.85, 18.86], [3.44, 4.0, 19.52], [1.17, 0.6, 20.18], [3.43, 1.72, 20.81], [1.16, 2.86, 21.5], [3.42, 3.98, 22.12], [1.16, 0.57, 22.79], [3.42, 1.72, 23.46], [1.15, 2.84, 24.11], [3.41, 3.97, 24.65], [1.14, 0.57, 25.45], [3.41, 1.7, 26.0], [7.91, 1.69, 2.2], [5.65, 0.55, 2.74], [7.91, 3.94, 3.55], [5.64, 2.8, 4.08], [7.9, 1.68, 4.74], [5.63, 0.52, 5.41], [7.9, 3.92, 6.08], [5.63, 2.79, 6.69], [7.89, 1.65, 7.39], [5.62, 0.53, 8.01], [7.89, 3.92, 8.69], [5.62, 2.76, 9.34], [7.89, 1.65, 10.0], [5.62, 0.5, 10.55], [7.93, 3.92, 11.35], [5.64, 2.78, 11.88], [7.84, 1.77, 12.74], [5.74, 0.47, 12.96], [7.92, 4.02, 14.12], [5.77, 0.54, 15.28], [7.88, 1.85, 15.47], [5.7, 2.88, 16.32], [7.96, 4.01, 16.87], [5.7, 0.6, 17.68], [7.97, 1.74, 18.2], [5.7, 2.86, 18.85], [7.96, 4.0, 19.52], [5.7, 0.6, 20.2], [7.96, 1.72, 20.81], [5.69, 2.86, 21.5], [7.95, 3.98, 22.12], [5.68, 0.57, 22.8], [7.94, 1.72, 23.46], [5.68, 2.84, 24.11], [7.94, 3.97, 24.65], [5.67, 0.57, 25.46], [7.94, 1.7, 26.0], [7.91, 6.2, 2.2], [5.65, 5.06, 2.74], [7.91, 8.46, 3.56], [5.64, 7.32, 4.08], [7.9, 6.2, 4.74], [5.64, 5.04, 5.4], [7.9, 8.44, 6.08], [5.63, 7.32, 6.68], [7.89, 6.17, 7.39], [5.63, 5.03, 7.98], [7.88, 8.45, 8.7], [5.62, 7.28, 9.24], [7.89, 6.18, 10.0], [5.61, 4.98, 10.5], [7.84, 8.45, 11.43], [5.53, 7.15, 11.7], [7.91, 6.28, 12.76], [5.62, 4.99, 12.93], [8.33, 8.48, 14.22], [5.69, 5.07, 15.2], [8.01, 6.31, 15.47], [5.71, 7.46, 16.2], [7.98, 8.52, 16.84], [5.7, 5.15, 17.64], [7.95, 6.26, 18.2], [5.7, 7.38, 18.83], [7.96, 8.52, 19.51], [5.7, 5.12, 20.19], [7.95, 6.24, 20.81], [5.69, 7.38, 21.49], [7.95, 8.5, 22.12], [5.68, 5.09, 22.79], [7.94, 6.24, 23.46], [5.68, 7.35, 24.11], [7.94, 8.49, 24.65], [5.67, 5.09, 25.45], [7.94, 6.22, 26.0], [12.44, 6.2, 2.2], [10.18, 5.07, 2.74], [12.43, 8.46, 3.55], [10.17, 7.32, 4.08], [12.43, 6.2, 4.74], [10.16, 5.04, 5.41], [12.42, 8.44, 6.08], [10.16, 7.32, 6.7], [12.42, 6.17, 7.38], [10.15, 5.04, 8.01], [12.41, 8.45, 8.69], [10.15, 7.29, 9.35], [12.39, 6.16, 9.97], [10.15, 5.03, 10.55], [12.43, 8.46, 11.35], [10.16, 7.29, 11.89], [12.39, 6.25, 12.74], [10.15, 4.96, 12.97], [12.4, 8.48, 14.14], [10.24, 5.06, 15.23], [12.48, 6.31, 15.45], [10.26, 7.35, 16.35], [12.49, 8.51, 16.85], [10.23, 5.13, 17.67], [12.51, 6.26, 18.2], [10.23, 7.37, 18.87], [12.49, 8.52, 19.51], [10.22, 5.12, 20.2], [12.49, 6.24, 20.81], [10.22, 7.38, 21.51], [12.48, 8.5, 22.12], [10.21, 5.09, 22.8], [12.47, 6.24, 23.46], [10.21, 7.35, 24.11], [12.47, 8.49, 24.65], [10.2, 5.08, 25.46], [12.46, 6.22, 26.0], [1.26, 1.09, 13.41]]}, "notes_on_the_results": {"doubts": ["For O as an interstitial, at the boundary: its lowest form also has Si of the clean cell over 0.7 Å from any site, as when the guest pushes an atom aside or takes its place. Its routes don't pass that form, so its barriers assume equilibrium between the forms, and leaving it may take more."]}, "run_times": ["search for forms and paths on the learned potential PET-MAD, 3 runs (82 to 169 atoms): 64 to 1,177 s each on 16 vCPUs (AMD EPYC, Intel Xeon).", "r²SCAN relaxations of forms, paths and saddles in the DFT code, 99 runs (82 to 169 atoms): 63 to 11,064 s each on 8 vCPUs (AMD EPYC, AMD EPYC 9755, Intel Xeon).", "search for forms and paths on the learned potential PET-MAD, 50 runs (82 to 169 atoms): 1 to 3,392 s each on 8 vCPUs (AMD EPYC, AMD EPYC 9755, Intel Xeon).", "r²SCAN single point, with a search for lower electronic states, in the DFT code, 12 runs (169 to 433 atoms): 45 to 83 s each on one H100.", "PBEsol stresses of the perfect crystal, for its lattice, in the DFT code (3 atoms): 20 s on 16 vCPUs (AMD EPYC).", "PBEsol single point, with a search for lower electronic states, in the DFT code, 5 runs (169 to 433 atoms): 26 to 42 s each on one H100.", "RPBE stresses of the perfect crystal, for its lattice, in the DFT code (3 atoms): 19 s on 16 vCPUs (AMD EPYC).", "RPBE single point, with a search for lower electronic states, in the DFT code, 5 runs (169 to 433 atoms): 25 to 42 s each on one H100.", "r²SCAN single point, with a search for lower electronic states, in the DFT code (168 atoms): 43 s on one H200.", "PBEsol single point, with a search for lower electronic states, in the DFT code (168 atoms): 26 s on one H200.", "RPBE single point, with a search for lower electronic states, in the DFT code (168 atoms): 25 s on one H200.", "r²SCAN relaxations of forms, paths and saddles in the DFT code, 3 runs (82 atoms): 1,279 to 2,006 s each on 32 vCPUs (AMD EPYC 9755).", "r²SCAN single point, with a search for lower electronic states, in the DFT code, 6 runs (81 to 82 atoms): 327 to 573 s each on 8 vCPUs (AMD EPYC, Intel Xeon).", "PBEsol single point, with a search for lower electronic states, in the DFT code, 4 runs (81 to 82 atoms): 200 to 253 s each on 8 vCPUs (AMD EPYC, Intel Xeon).", "RPBE single point, with a search for lower electronic states, in the DFT code, 4 runs (81 to 82 atoms): 152 to 261 s each on 8 vCPUs (AMD EPYC, Intel Xeon).", "r²SCAN relaxation (82 atoms): 105 s on 8 vCPUs (AMD EPYC).", "rev-vdW-DF2 stresses of the perfect crystal, for its lattice, in the DFT code (3 atoms): 36 s on 16 vCPUs (Intel Xeon).", "rev-vdW-DF2 single point, with a search for lower electronic states, in the DFT code, 2 runs (81 to 82 atoms): 183 to 313 s each on 8 vCPUs (AMD EPYC, Intel Xeon).", "r²SCAN relaxation (433 atoms): 20 s on one H100.", "rev-vdW-DF2 single point, with a search for lower electronic states, in the DFT code, 2 runs (432 to 433 atoms): 29 to 45 s each on one H100."]}